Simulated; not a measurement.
{"formula": "Ca2GaRuO6", "space_group": "P2_1/c", "property": "band gap and magnetic moments under pressure", "method": {"name": "r²SCAN, from cells of slightly less and more volume with the shape and atoms relaxed, at 0 K", "program": "dft", "known_error": "In our tests of r²SCAN on nine mostly stiff crystals without moments, the gap's dE/d ln V was on average 1.0 eV from the measured one and its dE/dP 7 meV per GPa, though a soft crystal's error per GPa can be many times that, and those tests say nothing of a magnet's slopes."}, "notes": ["The remaining notes are on the crystal's structure and ground state.", "r²SCAN can choose the wrong magnetic order, or give one to a crystal that really has none."], "caution": "Some of these results are doubtful; see the notes after them.", "values": {"gap_slope_with_pressure_meV_per_GPa": -3.6, "gap_slope_with_log_volume_eV": 0.66, "least_direct_gap_slope_with_log_volume_eV": 0.84, "log_moment_slope_with_log_volume": 0.12, "hydrostatic_bulk_modulus_GPa": 183}, "structure": {"cell": {"a": 5.35, "b": 5.465, "c": 9.299, "beta": 125.12}, "sites": [["Ca", "4e", 0.2605, 0.0502, 0.7491], ["Ga", "2a", 0, 0, 0], ["Ru", "2d", 0.5, 0, 0.5], ["O", "4e", 0.1662, 0.0219, 0.2511], ["O", "4e", 0.2498, 0.7047, 0.0436], ["O", "4e", 0.3425, 0.2083, 0.0447]], "relaxed_in": "r²SCAN", "starting_structure": "a calculated one from the Alexandria database"}, "ground_state": {"method": "r²SCAN", "program": "dft", "energy_above_hull_meV_per_atom": 0, "band_gap_eV": 1.08, "magnetic_order": "antiferromagnetic"}, "notes_on_the_results": {"notes": ["With 2% less and more volume (steps of 0.02 in ln V), and the shape and atoms relaxed, in the same magnetic order, the pressure changes by +3.82 and −3.50 GPa, which is a bulk modulus of 183 GPa. Each 1% of volume changes a by 0.34%, b by 0.33% and c by 0.33%, and the angles too.", "The r²SCAN gap changes by −14 meV when squeezed and by +12 meV when stretched, so dE/d ln V is 0.66 eV and dE/dP is −3.6 meV per GPa.", "The least direct gap changes by −17 meV when squeezed and by +17 meV when stretched, so its dE/d ln V is 0.84 eV and its dE/dP is −4.6 meV per GPa.", "The integral of the spin density's size, which is 0.30 μB per atom, changes by −0.24% when squeezed and by +0.23% when stretched, so d ln m/d ln V is 0.12.", "A slope of under 1 eV in the volume is within the method's error, so even its sign is unsure.", "The remaining notes are on the crystal's structure and ground state.", "Without a U, the gap in r²SCAN of a compound with moments on an open d shell can be several times too narrow.", "The ground state leaves out spin–orbit coupling, which is strong on Ru, and can change or remove the moments, and with them the order and any gap."]}, "run_times": {"this_property": ["r²SCAN relaxation in a fixed cell, 9 runs (40 atoms, 96 k-points, spin-polarised): from 58 s (2 steps) to 91 s (4 steps) on 16 vCPUs (AMD EPYC), summing to 12 min.", "r²SCAN single point with band energies, 3 runs (40 atoms, 96 k-points, bands at 44 k-points, spin-polarised): 59 to 74 s each on 16 vCPUs (AMD EPYC), summing to 3.3 min.", "Together these used 4.0 vCPU-hours."]}}